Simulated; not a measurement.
{"formula": "Cs2RuCl6", "space_group": "Fm-3m", "property": "lattice thermal conductivity", "of": {"temperature_K": 300}, "method": {"name": "harmonic phonons by finite displacements in r²SCAN+rVV10", "program": "The DFT code for the forces and phonopy 4.13 for the interpolation, with our own scripts for the force constants and sums"}, "notes": ["Its magnetic state has less symmetry than its space group, as has any distortion that comes with it, which can split modes, and where it makes two kinds of one named point, the softer is listed.", "The remaining notes are on the crystal's structure and ground state.", "Without a U, the gap in r²SCAN+rVV10 of a compound with moments on an open d shell can be several times too narrow.", "r²SCAN+rVV10 can choose the wrong magnetic order, or give one to a crystal that really has none."], "caution": "Some of these results are doubtful; see the notes after them.", "structure": {"cell": {"a": 10.119}, "sites": [["Cs", "8c", 0.25, 0.25, 0.25], ["Ru", "4a", 0, 0, 0], ["Cl", "24e", 0.2316, 0, 0]], "relaxed_in": "r²SCAN+rVV10", "starting_structure": "a calculated one from the Materials Cloud three-dimensional crystals database, as copied in the data set Massive Atomic Diversity"}, "values": {"conductivity_W_per_m_K": null}, "ground_state": {"method": "r²SCAN+rVV10", "program": "dft", "energy_above_hull_meV_per_atom": 0, "magnetic_order": "antiferromagnetic"}, "notes_on_the_results": {"notes": ["No conductivity was calculated, since the Boltzmann equation needs every phonon to be real.", "Harmonic force constants are symmetric, but those from this crystal's frozen waves depart from that by up to 2.4 eV/Å², where under 0.01 is usual. So the waves' forces are unsound, perhaps because the electrons didn't keep one state as the atoms moved, and they don't show whether the crystal would distort. None of the spectrum's numbers counts as a value.", "There are imaginary modes at 2 of the 6 wavevectors that were calculated. The lowest calculated mode is 356i cm⁻¹ at X. It has 100% of its kinetic energy on Cl, and moves the atoms mostly across the wavevector. Cl moves furthest.", "In a magnet with a gap, an imaginary mode of over half the spectrum's highest frequency may mean that the electrons' calculated state is itself unstable, or nearly so, to another order of charges or orbitals. Its size may then be far off, and it needn't show that the real crystal distorts.", "The remaining notes are on the crystal's structure and ground state.", "A distortion to a lower symmetry strains the crystal by up to 1.3% and shifts atoms by up to 0.02 Å, which is averaged out in the structure that is given.", "The ground state leaves out spin–orbit coupling, which is strong on Ru, and can change or remove the moments, and with them the order and any gap."], "on_the_method": {"known_error": "This calculation's forces are unsound, so the errors that the method had in our tests don't apply to it."}}, "run_times": {"this_property": ["r²SCAN+rVV10 single point, 76 runs (spin-polarised): from 19 s (18 atoms, 108 k-points) to 3.6 min (36 atoms, 54 k-points) on 16 vCPUs (AMD EPYC), summing to 2.6 h.", "PBEsol+U single point, 4 runs (18 atoms, spin-polarised): from 8 s (15 k-points, light settings) to 28 s (24 k-points) on 4 vCPUs (AMD EPYC), summing to 62 s.", "PBEsol+U single point (18 atoms, 81 k-points, spin-polarised): 13 s on 16 vCPUs (AMD EPYC).", "PBEsol+U search for the lowest filling of the orbitals, 2 runs (18 atoms, 4 k-points, spin-polarised, light settings): 13 to 87 s each on 4 vCPUs (AMD EPYC).", "PBEsol+U relaxation (18 atoms, 24 k-points, spin-polarised, 5 steps): 13 s on 16 vCPUs (AMD EPYC).", "PBEsol+U single point with band energies, 2 runs (18 atoms, 81 k-points, spin-polarised): 12 s (bands at 5 k-points) and 27 s (bands at 56 k-points) on 16 vCPUs (AMD EPYC).", "PBEsol+U DFPT permittivity and Born charges with their ground state (18 atoms, 64 k-points, further k-points of its own for the field's response, spin-polarised): 2.8 min on 16 vCPUs (AMD EPYC).", "phonopy, phonon spectrum and thermal properties from given force constants (9 atoms): 3 s on 4 vCPUs (AMD EPYC).", "phonopy, phonon density of states from given force constants (9 atoms): 2 s on 4 vCPUs (AMD EPYC).", "Together these used 42 vCPU-hours."]}}